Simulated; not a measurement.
{"formula": "Li5Cr3(PO4)4", "space_group": "P1", "property": "magnetic ordering temperature, exchange couplings and magnons", "method": {"name": "r²SCAN+U (U = 1 eV on Cr) fit to collinear orders' energies, with a classical Monte Carlo", "program": "The DFT code and UppASD 6.0.2", "known_error": "On oxides and fluorides with a U it was mostly too low, and came within a quarter of the measured ordering temperature for 7 of 9 in our first test but only 1 of 11 in a second, where it gave 0.1 to 2 times the measured one, and it was far too high for a ferromagnetic iodide."}, "notes": ["These values belong to the calculated collinear order, which may well not be the real one, and another order would have others.", "The couplings are from the energies of collinear orders, with the relaxed crystal held. 14 runs were made, in cells of up to 56 atoms. The k-meshes have 16 to 36 points.", "The model leaves out anisotropy, which can hold a collinear order against a small gain.", "The Curie–Weiss temperature is much rougher than an ordering temperature, and can have the wrong sign where couplings compete.", "A coupling's neighbours are the number of such pairs that an atom of its first site has, on average.", "With a U the couplings and magnons may still be too strong. Classical spins order too low, which can hide that in the temperature.", "An element's sites are numbered as they come in the structure.", "The remaining notes are on the crystal's structure and ground state.", "In our tests on oxides, the gap in r²SCAN with a U missed measured ones by 0.5 eV on average, and was about as often too wide as too narrow.", "r²SCAN+U can choose the wrong magnetic order, or give one to a crystal that really has none."], "caution": "Some of these results are doubtful; see the notes after them.", "structure": {"cell": {"a": 4.935, "b": 7.879, "c": 8.447, "alpha": 109.58, "beta": 90.65, "gamma": 104.93}, "sites": [["Li", "1a", 0, 0, 0], ["Li", "1a", 0.0415, 0.1175, 0.3927], ["Li", "1a", 0.4396, 0.8669, 0.3981], ["Li", "1a", 0.6066, 0.0656, 0.8019], ["Li", "1a", 0.6643, 0.1969, 0.2053], ["Cr", "1a", 0.2495, 0.3512, 0.83], ["Cr", "1a", 0.3338, 0.6049, 0.6047], ["Cr", "1a", 0.8352, 0.6079, 0.1163], ["P", "1a", 0.2458, 0.4066, 0.2064], ["P", "1a", 0.42, 0.7975, 0.0151], ["P", "1a", 0.7053, 0.3074, 0.5669], ["P", "1a", 0.9652, 0.8974, 0.6334], ["O", "1a", 0.0363, 0.3717, 0.5978], ["O", "1a", 0.0377, 0.0822, 0.7938], ["O", "1a", 0.0816, 0.9312, 0.4783], ["O", "1a", 0.0819, 0.7608, 0.6859], ["O", "1a", 0.0905, 0.437, 0.0592], ["O", "1a", 0.088, 0.2154, 0.2126], ["O", "1a", 0.1191, 0.8049, 0.0554], ["O", "1a", 0.2349, 0.5698, 0.3664], ["O", "1a", 0.4193, 0.6283, 0.8504], ["O", "1a", 0.5468, 0.4019, 0.1628], ["O", "1a", 0.5713, 0.7694, 0.1605], ["O", "1a", 0.5781, 0.9805, 0.9923], ["O", "1a", 0.5923, 0.4539, 0.5305], ["O", "1a", 0.5905, 0.269, 0.7242], ["O", "1a", 0.6347, 0.1283, 0.4104], ["O", "1a", 0.6351, 0.8368, 0.6105]], "relaxed_in": "r²SCAN+U (U = 1 eV on Cr)", "starting_structure": "a calculated one from the Materials Project"}, "values": {"curie_temperature_K": null, "mean_field_temperature_K": null, "curie_weiss_temperature_K": -65, "model_keeps_the_order": false, "magnon_bandwidth_meV": null, "mean_spins_with_what_they_induce_μB": {"Cr1": 4.0, "Cr2": 3.0, "Cr3": 4.0}, "chief_couplings": [{"pair": "Cr1–Cr2", "distance_Å": 3.15, "neighbours": 1, "spins": "opposed", "J_meV": -4.2}, {"pair": "Cr1–Cr2", "distance_Å": 5.67, "neighbours": 1, "spins": "opposed", "J_meV": 0.37}, {"pair": "Cr1–Cr3", "distance_Å": 3.44, "neighbours": 1, "spins": "opposed", "J_meV": -14.2}, {"pair": "Cr1–Cr3", "distance_Å": 3.62, "neighbours": 1, "spins": "opposed", "J_meV": -4.4}, {"pair": "Cr2–Cr3", "distance_Å": 4.79, "neighbours": 1, "spins": "parallel", "J_meV": -0.18}, {"pair": "Cr2–Cr3", "distance_Å": 4.84, "neighbours": 1, "spins": "parallel", "J_meV": -0.15}, {"pair": "Cr2–Cr2", "distance_Å": 4.94, "neighbours": 2, "spins": "parallel", "J_meV": 0.35}]}, "ground_state": {"method": "r²SCAN+U", "program": "dft", "energy_above_hull_meV_per_atom": 13, "magnetic_order": "ferrimagnetic", "kind_of_order_is_decided_in_this_method": false}, "notes_on_the_results": {"notes": ["They are fitted to E = −Σ J e·e over pairs of unit vectors, so a positive J favours parallel spins. There are 8 couplings, out to 5.7 Å, which take in those of longer bonds. Of the couplings, 1 is too small to tell from none, and taken as none. The fit has no separate term for 3 bonds within that reach, the shortest at 4.94 Å, so their couplings are either missing or taken in by others. The fit misses the energies by 0.06 meV per spin, where those energies span 15 meV per spin.", "All of one atom's couplings add up to: Cr1 +22.6, Cr2 +4.25, Cr3 +18.3 meV. In such a sum each counts as positive where it favours this order. In the model, parallel spins lie 15 meV per spin above this order, with the structure held.", "Cooled in UppASD, the model ends in another collinear order, 0.47 meV per spin below this order. That gain is 5.8% of the cooled state's energy. In that state the Cr2–Cr3 pairs at 4.79 Å that are parallel in this order have a mean cosine of −1.00, and the Cr1–Cr2 pairs at 5.67 Å that are opposed in this order have a mean cosine of +1.00.", "In a classical Monte Carlo (UppASD) the cooled state orders at 14 K, against 75 K in mean field. Since that state isn't the collinear order that was calculated, neither of its temperatures is given as a value. In a ferrimagnet the Curie–Weiss temperature describes only the susceptibility far above the transition, and says little about the transition itself.", "With the same couplings, quantum spins that all had one S would have mean-field and Curie–Weiss temperatures (S + 1)/S times as large as these classical ones. But the model's moments differ in size, and if the real spins do too, no such factor holds.", "The remaining notes are on the crystal's structure and ground state.", "The magnetic order is undecided, since the lowest states are too close to rank with confidence."]}, "run_times": {"this_property": ["r²SCAN+U single point, 14 runs (spin-polarised): from 22 s (28 atoms, 36 k-points) to 75 s (56 atoms, 18 k-points) on 16 vCPUs (Intel Xeon), summing to 8.8 min.", "UppASD, classical Heisenberg Monte Carlo temperature scan with the model's ground state (3 spins and 7 couplings per cell, supercells of some thousands of spins): 28 s on 16 vCPUs (Intel Xeon).", "Together these used 2.5 vCPU-hours."]}}